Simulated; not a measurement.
{"fragment": "Ru(EtCp)(dmpd)", "formula": "RuC14H20", "covered_by": "NH*, 6 in the cell, or 3.8 a nm²", "abbreviations": {"dmpd": "2,4-dimethylpentadienyl, C7H11", "EtCp": "ethylcyclopentadienyl, C7H9"}, "face": "Ru(0001)", "about": "Part of a network of reactions for the thermal atomic layer deposition of Ru on itself. The slab was cut from the crystal at rev-vdW-DF2's lattice (a = 2.711, c = 4.276 Å), and is 6.4 Å thick, with its lowest 50% of atoms held. In rev-vdW-DF2's tests of this slab with Cl, CO and an adatom, a finer k-mesh than the energies' moved an energy of adsorption by up to 0.01 eV (0.5%), a wider cell (where the site was the same) by 0.01 eV (0.6%), and more held layers by 0.07 eV (3.3%), where the percentages are of those energies' mean size.", "method": "Plane-wave PAW DFT in our DFT code. rev-vdW-DF2 made the structures and vibrations, from starts that learned potentials proposed, and r²SCAN+rVV10, optB88-vdW and RPBE are single points on those structures. optB88-vdW is close kin to rev-vdW-DF2, so their agreement shows little. RPBE has no dispersion, so it binds large fragments too weakly, to the slab and to each other. A star marks what is adsorbed. Energies are electronic, with no zero-point energy unless they say so. PET-MAD ran with D3 dispersion. The slab is Ru100, with its lowest 50 atoms held, in a cell of 1.59 nm² by 27.5 Å, with a dipole correction. Its k-mesh is 2×2 shifted for structures and 3×3 shifted for energies, which are extrapolated from a Gaussian smearing of 0.2 eV. Each energy had a search for lower electronic states. rev-vdW-DF2's also tested for a magnet, and the other methods have spin only where it found one. In a bond or a structure the slab's atoms are marked (s) and the layer's (l), and z is from the slab's highest atom under the layer alone. Atoms count as bonded within 1.22 times the sum of their covalent radii plus 0.1 Å, and hollows of different stacking aren't told apart. Wavenumbers are with the slab held still, so by the reduced mass the stretch of a bond to one of its atoms is too low, by up to about half where that atom is much the lighter. The layer is held still too, so the stretch of a heavy atom's bond to one of its light atoms can be several times too low. The layer's copies are spectators, and whatever the equation names is added to them. Every structure has that same count, which stay whole on the slab but are arranged anew, and its energy is taken against the layer alone, as its own search arranged it, which needn't be the lowest way. What is added can squeeze the spectators into the rest of a small cell, which can cost more than on a wide face at this coverage. Only a metal atom that is added, bare or in a complex, may bond to spectators, and not if one of its ligands is their like. Any other bond to one counts as another species, and so as another step. Whether such a layer would form, or last at a process's temperature, isn't tested here.", "the_layer_alone_in_rev-vdW-DF2": {"copies_by_their_bonds": {"N to 3 Ru": 6}}, "known_errors": ["Against 9 binding energies of H, O and small molecules on Ru, Rh and Ir, derived from measurements, the mean absolute error was 0.33 eV (29% of the mean size) in rev-vdW-DF2, 0.49 (43%) in r²SCAN+rVV10, 0.33 (29%) in optB88-vdW and 0.29 (25%) in RPBE. In rev-vdW-DF2, all of them were too strong. RPBE's error is mostly that of NH₃ and two alkanes, which it binds too weakly or not at all. In rev-vdW-DF2, 7 differences between them of over 0.2 eV (0.61 on average) were 25% off, and 100% had the right sign. So rev-vdW-DF2 missed our pass mark (0.2 eV and 25%, with differences under 50% off and 85% right in sign). Trends between faces are barely tested. No measured case had a halogen, a precursor or a large ligand, or was on Mo or a compound.", "In all 26 whole reactions that were checked against tabulated enthalpies (of metal halides, carbonyls and RuO₄), all four methods put the way from the gaseous precursor to the film too far uphill, by a mean 1.6 to 1.9 eV a molecule (47% to 57% of the mean size). Their spread doesn't show this error, and how it's shared among the steps is unknown.", "That check is of clean faces. Among spectators only two values were checked, water's binding among O on Ru and CO's barrier to burning among O on Rh (with 0.44 of a layer, against the measured 0.5), and the mean absolute error was 0.18 eV (20% of the mean size) in rev-vdW-DF2, 0.33 (37%) in r²SCAN+rVV10, 0.18 (21%) in optB88-vdW and 0.27 (30%) in RPBE. These are too few for a pass.", "A lower arrangement may exist. A fragment that is no step's reactant has seldom had such a start.", "Of 161 random states and tops on covered faces, a search twice as long from another seed found one lower by over 0.1 eV for 29 (18%), by 1.12 eV at most, and only a higher one for 25. It found one for 1 of the 2 that had none.", "In 14 random cases with no spin in the narrower cells, VASP's r²SCAN+rVV10 gave the saddles' heights over their two ends within 0.008 eV of this program's on average (1.0% of their mean size), and 0.04 eV at worst."], "search": "The learned potential PET-MAD relaxed 56 starts, and then 32 changes to the lowest. The starts brought the free molecule down onto the layer or into a hole in it, or took its poses from the clean face, so a lower form may lie behind a barrier. Another learned potential relaxed the lowest again. DFT relaxed 5 of the proposed structures.", "reaction": "Ru(EtCp)(dmpd)(g) → Ru(EtCp)(dmpd)*", "its_energy_eV": {"covered": {"rev-vdW-DF2": -0.91, "r²SCAN+rVV10": -1.23, "optB88-vdW": -0.95, "RPBE": 1.18, "range": "2.41 eV, 226% of their mean size (0.32 eV without RPBE)", "signs": "differ, but only by RPBE's"}, "clean": {"rev-vdW-DF2": -1.49, "r²SCAN+rVV10": -1.93, "optB88-vdW": -1.49, "RPBE": 0.62}}, "rise_from_the_clean_face_eV": {"rev-vdW-DF2": 0.59, "r²SCAN+rVV10": 0.71, "optB88-vdW": 0.54, "RPBE": 0.55, "range": "0.17 eV, 28% of their mean size (0.17 eV without RPBE)", "signs": "agree"}, "in_rev-vdW-DF2": {"bonded": "C to 1 Ru (×2); C to 2 Ru; H to 1 Ru", "bonded_on_the_clean_face": "C to 1 Ru (×2)", "bonds_to_the_slab_Å": {"C30–Ru(s)": [2.41], "C32–Ru(s)": [2.37, 2.49], "H33–Ru(s)": [1.94], "C34–Ru(s)": [2.36]}, "own_bonds_Å": {"Ru1–C2": 2.18, "Ru1–C5": 2.17, "C2–C5": 1.43, "C5–C6": 1.51, "Ru1–C10": 2.19, "C5–C10": 1.43, "Ru1–C12": 2.15, "C10–C12": 1.43, "Ru1–C13": 2.15, "C12–C13": 1.44, "C12–C16": 1.51, "C20–C24": 1.53, "Ru1–C27": 2.27, "C24–C27": 1.5, "Ru1–C28": 2.2, "C27–C28": 1.42, "Ru1–C30": 2.2, "C28–C30": 1.45, "Ru1–C32": 2.26, "C30–C32": 1.49, "C32–H33": 1.15, "Ru1–C34": 2.28, "C27–C34": 1.44, "C32–C34": 1.48}, "bader_charge_e": -0.09, "bader_charges_e": {"Ru1": 0.69, "C2": -0.13, "C5": -0.07, "C6": 0.02, "C10": -0.1, "C12": -0.07, "C13": -0.11, "C16": 0.04, "C20": 0.02, "C24": 0.06, "C27": -0.06, "C28": -0.11, "C30": -0.21, "C32": -0.25, "C34": -0.19}, "work_function_eV": {"the_layer_alone": 4.18, "with_it": 3.48}, "wavenumbers_cm-1": "20 31 37 52 65 79 88 97 134 149 157 184 193 211 215 230 247 262 298 329 351 366 389 404 421 431 434 444 505 521 543 551 599 607 702 714 758 766 767 806 830 841 851 852 897 899 903 910 951 966 973 982 996 1004 1015 1019 1043 1046 1056 1126 1149 1170 1175 1208 1244 1265 1288 1297 1341 1343 1355 1358 1360 1369 1407 1419 1430 1432 1434 1441 1443 1448 1455 1466 1479 2401 2844 2917 2918 2934 2950 2971 2983 2987 2991 2993 3003 3011 3019 3038 3080 3089 3101 3116 3139", "to_the_nearest_spectators_Å": ["H35–N(l) 2.42", "H4–H(l) 2.75", "H25–H(l) 2.78"], "structure_Å": "Ru1 0.00 0.00 4.03; C2 -1.98 0.86 4.37; H3 -2.57 0.24 5.04; H4 -2.54 1.22 3.50; C5 -0.97 1.75 4.86; C6 -0.84 3.14 4.28; H7 -1.51 3.84 4.81; H8 -1.14 3.15 3.21; H9 0.19 3.52 4.36; C10 0.03 1.31 5.78; H11 0.81 2.03 6.03; C12 0.30 -0.05 6.16; C13 -0.59 -1.11 5.77; H14 -1.66 -1.06 5.97; H15 -0.18 -2.12 5.88; C16 1.60 -0.36 6.85; H17 1.45 -0.39 7.94; H18 2.37 0.40 6.64; H19 1.98 -1.34 6.54; C20 3.70 1.38 3.87; H21 2.99 1.77 4.61; H22 4.71 1.45 4.29; H23 3.67 2.02 2.97; C24 3.38 -0.07 3.50; H25 4.07 -0.41 2.70; H26 3.55 -0.75 4.36; C27 1.99 -0.28 2.98; C28 1.25 -1.50 3.01; H29 1.59 -2.43 3.45; C30 0.01 -1.34 2.28; H31 -0.83 -2.04 2.28; C32 -0.03 0.05 1.77; H33 -1.01 0.65 1.79; C34 1.23 0.69 2.23; H35 1.40 1.76 2.26; Ru(s) 0.08 -1.67 -0.10; Ru(s) -1.24 0.76 -0.13; Ru(s) 1.46 0.68 -0.11; N(l) 1.45 3.88 1.11; H(l) -3.89 -0.78 2.18; H(l) 6.77 -0.83 2.19"}, "run_times": ["a search for a fragment's layers with the learned potential PET-MAD (162 atoms): 2,599 s on 16 vCPUs (AMD EPYC).", "anneals by molecular dynamics, and relaxations with a learned potential, and not DFT (112 atoms): 93 s on one shared H100.", "relaxations with a learned potential, and not DFT, 2 runs (112 to 147 atoms): 1 to 3 s each on one shared H100.", "rev-vdW-DF2 relaxation of a slab in our DFT code, 9 runs (112 to 147 atoms): 84 to 2,349 s each on 16 vCPUs (AMD EPYC, Intel Xeon).", "rev-vdW-DF2 single point on a slab in our DFT code, with a search for lower electronic states, 5 runs (112 to 147 atoms): 53 to 3,477 s each on 16 vCPUs (AMD EPYC, Intel Xeon).", "a search for a fragment's poses with the learned potential PET-MAD (135 atoms): 786 s on 16 vCPUs (AMD EPYC).", "a search for a fragment's poses among spectators with the learned potential PET-MAD (147 atoms): 831 s on 16 vCPUs (Intel Xeon).", "r²SCAN+rVV10 single point on a slab in our DFT code, with a search for lower electronic states, 2 runs (112 to 147 atoms): 317 to 581 s each on 16 vCPUs (AMD EPYC).", "optB88-vdW single point on a slab in our DFT code, with a search for lower electronic states, 2 runs (112 to 147 atoms): 140 to 142 s each on 16 vCPUs (AMD EPYC).", "RPBE single point on a slab in our DFT code, with a search for lower electronic states, 2 runs (112 to 147 atoms): 80 to 199 s each on 16 vCPUs (AMD EPYC, Intel Xeon).", "rev-vdW-DF2 force constants of an adsorbate by finite differences in our DFT code, 6 runs (147 atoms): 1,462 to 3,365 s each on 16 vCPUs (AMD EPYC, Intel Xeon)."]}